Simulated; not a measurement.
{"formula": "Mg3FeO6", "space_group": "R-3", "property": "Bader charges", "method": {"name": "r²SCAN+U (U = 2.5 eV on Fe), with Bader's analysis of the density", "program": "our DFT code", "known_error": "In our tests on over 100 crystals, our DFT code's and VASP's mean charges of an element differed by 0.01 e in the median, and by about 0.3 e at most, in perchlorates, where our DFT code's match a calculation with all the electrons."}, "notes": ["Sites are numbered by element in the order of the structure's list, and are given only where an element's atoms differ by 0.05 e or more.", "A Bader charge is not an oxidation state: in a salt it's usually smaller, and in an alloy it also counts how the atoms share the space.", "Our own script averages the atoms' charges, and gives any maximum of the density on a bond between two like atoms of a non-metal or metalloid to those atoms.", "Electrons between the atoms, as in an electride, count as an atom's unless the density has a maximum there.", "The remaining notes are on the crystal's structure and ground state.", "r²SCAN+U can choose the wrong magnetic order, or give one to a crystal that really has none."], "caution": "The crystal's structure or ground state is in some doubt; see the notes after the results.", "values": {"mean_charges_e": {"Mg": 1.76, "Fe": 2.03, "O": -1.22}, "charges_of_unlike_sites_e": {"O1": -1.19, "O2": -1.25}, "mean_basin_volumes_Å3": {"Mg": 4.7, "Fe": 6.1, "O": 13.7}}, "structure": {"cell": {"a": 8.449, "c": 9.957}, "sites": [["Mg", "18f", 0.0418, 0.2657, 0.2028], ["Fe", "3a", 0, 0, 0], ["Fe", "3b", 0, 0, 0.5], ["O", "18f", 0.0275, 0.1969, 0.4005], ["O", "18f", 0.0276, 0.1854, 0.8884]], "relaxed_in": "r²SCAN+U (U = 2.5 eV on Fe)", "starting_structure": "a calculated one from the Open Quantum Materials Database"}, "ground_state": {"method": "r²SCAN+U", "program": "our DFT code", "energy_above_hull_meV_per_atom": 186, "magnetic_order": "ferromagnetic"}, "notes_on_the_results": {"notes": ["The remaining notes are on the crystal's structure and ground state.", "The gap depends on the magnetic order: on the k-points of the final runs in r²SCAN+U, an order with opposed spins at +5.6 meV per Fe has a gap of about 0.3 eV, where the given order has none.", "The Fe ions lie on a symmetry axis and, by a rough count from the net moment, may have their d level partly filled. Uniform strains that split it led to no clearly lower state, but no run started from a Jahn–Teller distortion that alternates from ion to ion. So r²SCAN+U could have missed a gap that needs such a distortion, or an order of the orbitals or charges.", "The crystal comes out as a metal with its U, which suits insulators: a U favours moments, and an order of charges or orbitals that would open a gap can be missed."]}, "run_times": {"this_property": ["Our DFT code, r²SCAN+U single point with Bader charges (20 atoms, 432 k-points, spin-polarised): 43 s on 16 vCPUs (AMD EPYC)."]}}